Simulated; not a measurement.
{"formula": "LaCrO4Cl", "space_group": "C2/m", "property": "relaxed structure and formation energy", "method": {"name": "r²SCAN", "program": "dft", "known_error": "On oxides and halides in our tests, it missed measured formation enthalpies by 0.07 eV per atom and volumes by 1% on average. Its competing phases and elements may have used any of our builds. Put on one zero, their energies agreed within 0.13 meV per atom in nine of ten, but about one magnetic run in fifty ended in another state."}, "notes": ["A learned potential took the relaxation's first steps, and DFT finished it. No distortion of lower symmetry was looked for, except any that an order of spins or orbitals brings, so the crystal may be unstable against one.", "The hull is built from a list of measured and predicted phases of these elements, in the same method. Most of those were relaxed by a learned potential and then loosely by DFT, which in a few left the potential's cell as it was.", "In our tests the cohesive energies of 22 transition metals missed by 0.4 eV per atom on average, and a compound carries its elements' errors in proportion.", "A label such as O1 counts that element's sites, in the structure's order.", "Our list of phases has no other structure of this formula, so none was compared.", "The gap in r²SCAN is typically 20 to 30% too narrow, by our tests."], "structure": {"cell": {"a": 10.295, "b": 7.448, "c": 6.84, "beta": 104.2}, "sites": [["La", "4i", 0.2257, 0, 0.1276], ["Cr", "4i", 0.3631, 0, 0.7373], ["Cl", "4i", 0.0216, 0, 0.7603], ["O", "4i", 0.2863, 0, 0.501], ["O", "4i", 0.477, 0, 0.2388], ["O", "8j", 0.1821, 0.3253, 0.1421]], "relaxed_in": "r²SCAN", "before_relaxation": {"source": "a calculated one from the Alexandria database", "space_group": "C2/m", "cell": {"a": 10.375, "b": 7.52, "c": 6.904, "beta": 104.48}, "sites": [["La", "4i", 0.2247, 0, 0.1249], ["Cr", "4i", 0.3618, 0, 0.7357], ["Cl", "4i", 0.019, 0, 0.763], ["O", "4i", 0.2865, 0, 0.4961], ["O", "4i", 0.4763, 0, 0.2351], ["O", "8j", 0.1855, 0.3244, 0.1447]]}}, "values": {"formation_energy_eV_per_atom": -2.572, "energy_above_hull_meV_per_atom": 0, "cohesive_energy_eV_per_atom": 5.44, "band_gap_eV": 2.01, "gap_is_direct": false, "least_direct_gap_eV": 2.21, "density_g_per_cm3": 3.79, "volume_Å3_per_atom": 18.16, "magnetic_order": "none", "dimensions_of_bonding": 3, "is_polar": false, "nearest_neighbours_Å": {"Cr–O": 1.61, "La–O": 2.47, "La–Cl": 2.83}, "neighbours": {"La": "6 O at 2.47 to 2.62 Å and 2 Cl at 2.83 and 2.85 Å", "Cr": "4 O (1 at 1.61, 1 at 1.62 and 2 at 1.67 Å) [CrO₄ tetrahedron, angles 103 to 112°]", "Cl": "2 La at 2.83 and 2.85 Å (106° apart)", "O1": "1 Cr at 1.62 Å and 1 La at 2.48 Å", "O2": "1 Cr at 1.61 Å and 1 La at 2.51 Å", "O3": "1 Cr at 1.67 Å and 2 La at 2.47 and 2.62 Å"}, "shortest_distances_of_other_pairs_Å": {"La–Cr": 3.31, "Cr–Cr": 3.99}, "lowest_mixture_of_other_formulas": [{"formula": "La2Cr3O12", "space_group": "Fddd", "share_of_atoms": 0.809, "formation_energy_eV_per_atom": -2.494, "structure_is_by_analogy": true}, {"formula": "LaCl3", "space_group": "P6_3/m", "share_of_atoms": 0.191, "formation_energy_eV_per_atom": -2.794, "structure_is_from": "the Materials Project"}], "energy_above_that_mixture_meV_per_atom": -21}, "notes_on_the_results": {"notes": ["Through its 2 Cl and 6 O, La shares edges with 3 La and 1 Cr, and corners with 4 Cr. Through its 4 O, Cr shares an edge with 1 La, and corners with 4 La.", "The formation energy is relative to double hcp La, antiferromagnetic bcc Cr, Cl₂ molecules and O₂ molecules.", "The relaxed crystal is itself among the listed phases, one from Alexandria.", "No moments survive from a start with parallel spins.", "The band gap is indirect, from Γ to the zone-boundary point k = (0, 0, 0.5). The least direct gap lies at a point near k = (0.11, 0.25, 0). Here k is in the reciprocal axes of the conventional cell."]}, "run_times": {"relaxation_and_ground_state": ["The learned potential PET-OMat, first guess at the structure, which DFT may not use (14 atoms): 9 s on 4 vCPUs (AMD EPYC).", "r²SCAN single point, 2 runs (14 atoms): 11 s (45 k-points, spin-polarised) and 30 s (160 k-points) on 4 vCPUs.", "r²SCAN relaxation (14 atoms, 45 k-points, 6 steps): 6 s on 16 vCPUs (AMD EPYC).", "r²SCAN single point with band energies (14 atoms, 45 k-points, bands at 78 k-points): 5 s on 16 vCPUs (AMD EPYC).", "r²SCAN single point with band energies, 2 runs (14 atoms, 45 k-points): 10 s (bands at 29 k-points) and 18 s (bands at 15 k-points) on 4 vCPUs.", "Together these used 8.1 vCPU-minutes."]}}